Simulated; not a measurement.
{"material": "amorphous Ga₀.₆Al₀.₄O₁.₅ on GaN", "family": "amorphous insulators on GaN and silicon carbide", "design": {"channel": "GaN", "host": "Ga", "guest": "Al", "share": 0.4, "nitrogen": 0}, "what": "one periodic stack of amorphous Ga₀.₆Al₀.₄O₁.₅ and GaN(0001), with two interfaces", "formula": "Al21Ga151H18N120O87", "method": "Quenched from the melt with the learned potential PET-MAD, and partly relaxed in r²SCAN with the channel's inner planes held. The barriers use this stack's line-up, HSE06 edges for the channel, and dielectric-dependent PBE0 edges for the vibrating glass. The channel is two mirrored halves, whose backs are capped with hydrogen and face each other across a gap.", "check_against_measurements": {"summary": "Barriers for holes were compared with 18 photoemission values from three groups, mostly of simple oxides on GaN. A change of insulator within one group's values was 0.63 eV off, against 1.03 eV for predicting no change, but among the metal oxides alone it was hardly better than predicting no change. Barriers for electrons failed the same check (1.6 eV off, no better than no change), and oxynitrides, the interface's own dipole and the other properties are unchecked.", "properties": {"barrier for holes": {"bar": "missed, with an error in a change of 0.63 eV, where 0.5 was allowed and predicting no change gives 1.03", "least_change_taken_as_resolved": "0.65 eV"}}, "failed": {"barrier for electrons": "an error in a change of 1.63 eV, against a bar of 0.50 and 1.60 for predicting no change"}}, "known_limit": "Against 12 measured cases on GaN and SiC, ten of this method's conduction edges were within about 0.8 eV, as often high as low. MgO's was about 3 eV too low, and that of an oxide of Al and Ti 1.5 eV too high. So a change in the barrier for electrons between insulators was no better than predicting none.", "caveats": ["By our own rule, a cell is partly crystallised if its cations' strongest Bragg peak is over half a perfect crystal's. Glassy ones have 0.15 to 0.4 of it, and some lie between.", "The hybrid's gaps of these glasses can miss those of real films by about 2 eV either way. Silica's is 9.9 eV against a measured 8.9 (Afanas'ev and Stesmans, 2000), and MgO's barriers on GaN are 2.3 eV for holes and 0.1 for electrons, against a measured 1.2 and 2.8 (Supardan and colleagues, 2019)."], "against_photoemission": "This very pair wasn't compared. In the check's Ga₂O₃ on GaN, the insulator's conduction edge over the channel's valence edge is 0.38 eV below one group's measured value, and the barrier for holes is within 0.1 eV of one group's measured value. This design may miss by another amount.", "quench_ps": 13.8, "partly_crystallised": false, "strongest_bragg_peak_of_the_cations": 0.342, "barriers_ev": {"electrons": 1.627, "holes": 0.603}, "r2scan_gap_at_one_k_point_ev": 1.32, "largest_force_left_ev_angstrom": 0.044, "structure_from_learned_potential": {"lattice_angstrom": [[9.567, 5.524, 0.0], [-9.567, 5.524, 0.0], [0.0, 0.0, 48.267]], "sites_fractional": [["Ga", 0.0012, 0.5003, 0.5804], ["Ga", 0.1714, 0.8361, 0.5804], ["Ga", 0.0001, 0.997, 0.5806], ["Ga", 0.1653, 0.3321, 0.5808], ["Ga", 0.3378, 0.6694, 0.5799], ["Ga", 0.3332, 0.1703, 0.5813], ["Ga", 0.501, 0.5014, 0.5802], ["Ga", 0.6659, 0.8304, 0.581], ["Ga", 0.507, 0.0056, 0.5801], ["Ga", 0.6685, 0.3328, 0.5819], ["Ga", 0.8327, 0.6609, 0.5797], ["Ga", 0.8347, 0.1688, 0.5822], ["N", 0.1693, 0.6684, 0.5682], ["N", 0.3372, 0.0052, 0.5679], ["N", 0.164, 0.1647, 0.5676], ["N", 0.3316, 0.4995, 0.5674], ["N", 0.5044, 0.8365, 0.567], ["N", 0.5013, 0.3337, 0.5685], ["N", 0.6679, 0.6651, 0.5669], ["N", 0.8339, 0.0, 0.5692], ["N", 0.6717, 0.1699, 0.5674], ["N", 0.8341, 0.4976, 0.5672], ["N", 0.0016, 0.8307, 0.5677], ["N", 0.0008, 0.3332, 0.5678], ["Ga", 0.1669, 0.6669, 0.5274], ["Ga", 0.3342, 0.0012, 0.5275], ["Ga", 0.1663, 0.1664, 0.5273], ["Ga", 0.3328, 0.4998, 0.5272], ["Ga", 0.501, 0.834, 0.5271], ["Ga", 0.5004, 0.3332, 0.5277], ["Ga", 0.6667, 0.6665, 0.527], ["Ga", 0.8332, 0.0002, 0.528], ["Ga", 0.6677, 0.1674, 0.5274], ["Ga", 0.833, 0.4993, 0.5272], ["Ga", 0.0003, 0.8329, 0.5273], ["Ga", 0.9999, 0.333, 0.5275], ["N", 0.0, 0.5, 0.5142], ["N", 0.1667, 0.8333, 0.5142], ["N", 0.0, 0.0, 0.5142], ["N", 0.1667, 0.3333, 0.5142], ["N", 0.3333, 0.6667, 0.5142], ["N", 0.3333, 0.1667, 0.5142], ["N", 0.5, 0.5, 0.5142], ["N", 0.6667, 0.8333, 0.5142], ["N", 0.5, 0.0, 0.5142], ["N", 0.6667, 0.3333, 0.5142], ["N", 0.8333, 0.6667, 0.5142], ["N", 0.8333, 0.1667, 0.5142], ["Ga", 0.0, 0.5, 0.4737], ["Ga", 0.1667, 0.8333, 0.4737], ["Ga", 0.0, 0.0, 0.4737], ["Ga", 0.1667, 0.3333, 0.4737], ["Ga", 0.3333, 0.6667, 0.4737], ["Ga", 0.3333, 0.1667, 0.4737], ["Ga", 0.5, 0.5, 0.4737], ["Ga", 0.6667, 0.8333, 0.4737], ["Ga", 0.5, 0.0, 0.4737], ["Ga", 0.6667, 0.3333, 0.4737], ["Ga", 0.8333, 0.6667, 0.4737], ["Ga", 0.8333, 0.1667, 0.4737], ["N", 0.1667, 0.6667, 0.4604], ["N", 0.3333, 1.0, 0.4604], ["N", 0.1667, 0.1667, 0.4604], ["N", 0.3333, 0.5, 0.4604], ["N", 0.5, 0.8333, 0.4604], ["N", 0.5, 0.3333, 0.4604], ["N", 0.6667, 0.6667, 0.4604], ["N", 0.8333, 1.0, 0.4604], ["N", 0.6667, 0.1667, 0.4604], ["N", 0.8333, 0.5, 0.4604], ["N", 0.0, 0.8333, 0.4604], ["N", 1.0, 0.3333, 0.4604], ["Ga", 0.1667, 0.6667, 0.4199], ["Ga", 0.3333, 1.0, 0.4199], ["Ga", 0.1667, 0.1667, 0.4199], ["Ga", 0.3333, 0.5, 0.4199], ["Ga", 0.5, 0.8333, 0.4199], ["Ga", 0.5, 0.3333, 0.4199], ["Ga", 0.6667, 0.6667, 0.4199], ["Ga", 0.8333, 1.0, 0.4199], ["Ga", 0.6667, 0.1667, 0.4199], ["Ga", 0.8333, 0.5, 0.4199], ["Ga", 0.0, 0.8333, 0.4199], ["Ga", 1.0, 0.3333, 0.4199], ["N", 0.0, 0.5, 0.4066], ["N", 0.1667, 0.8333, 0.4066], ["N", 0.0, 0.0, 0.4066], ["N", 0.1667, 0.3333, 0.4066], ["N", 0.3333, 0.6667, 0.4066], ["N", 0.3333, 0.1667, 0.4066], ["N", 0.5, 0.5, 0.4066], ["N", 0.6667, 0.8333, 0.4066], ["N", 0.5, 0.0, 0.4066], ["N", 0.6667, 0.3333, 0.4066], ["N", 0.8333, 0.6667, 0.4066], ["N", 0.8333, 0.1667, 0.4066], ["Ga", 0.0, 0.5, 0.3661], ["Ga", 0.1667, 0.8333, 0.3661], ["Ga", 0.0, 0.0, 0.3661], ["Ga", 0.1667, 0.3333, 0.3661], ["Ga", 0.3333, 0.6667, 0.3661], ["Ga", 0.3333, 0.1667, 0.3661], ["Ga", 0.5, 0.5, 0.3661], ["Ga", 0.6667, 0.8333, 0.3661], ["Ga", 0.5, 0.0, 0.3661], ["Ga", 0.6667, 0.3333, 0.3661], ["Ga", 0.8333, 0.6667, 0.3661], ["Ga", 0.8333, 0.1667, 0.3661], ["N", 0.1667, 0.6667, 0.3528], ["N", 0.3333, 1.0, 0.3528], ["N", 0.1667, 0.1667, 0.3528], ["N", 0.3333, 0.5, 0.3528], ["N", 0.5, 0.8333, 0.3528], ["N", 0.5, 0.3333, 0.3528], ["N", 0.6667, 0.6667, 0.3528], ["N", 0.8333, 1.0, 0.3528], ["N", 0.6667, 0.1667, 0.3528], ["N", 0.8333, 0.5, 0.3528], ["N", 0.0, 0.8333, 0.3528], ["N", 1.0, 0.3333, 0.3528], ["H", 0.3333, 1.0, 0.3317], ["H", 0.1667, 0.1667, 0.3317], ["H", 0.3333, 0.5, 0.3317], ["H", 0.5, 0.8333, 0.3317], ["H", 0.6667, 0.6667, 0.3317], ["H", 0.6667, 0.1667, 0.3317], ["H", 0.8333, 0.5, 0.3317], ["H", 0.0, 0.8333, 0.3317], ["H", 1.0, 0.3333, 0.3317], ["Ga", 0.0075, 0.4968, 0.0], ["Ga", 0.1528, 0.8234, 0.0002], ["Ga", 0.9988, 0.0055, 0.0008], ["Ga", 0.1707, 0.3369, 0.0], ["Ga", 0.3404, 0.6655, 0.998], ["Ga", 0.3316, 0.1654, 0.0026], ["Ga", 0.5064, 0.5008, 0.0016], ["Ga", 0.6715, 0.8342, 0.9991], ["Ga", 0.4994, 0.0002, 0.9974], ["Ga", 0.6688, 0.3332, 0.0026], ["Ga", 0.8563, 0.6748, 0.9999], ["Ga", 0.8312, 0.1643, 0.9991], ["N", 0.1741, 0.6669, 0.0125], ["N", 0.3269, 0.9924, 0.0117], ["N", 0.1654, 0.1689, 0.014], ["N", 0.3387, 0.5014, 0.0135], ["N", 0.5031, 0.8332, 0.0116], ["N", 0.5017, 0.3332, 0.0148], ["N", 0.6791, 0.6692, 0.0118], ["N", 0.8308, 0.9999, 0.0134], ["N", 0.6667, 0.1648, 0.0136], ["N", 0.8406, 0.5012, 0.0127], ["N", 0.0027, 0.8452, 0.0156], ["N", 0.9993, 0.3279, 0.0132], ["Ga", 0.1685, 0.6669, 0.0534], ["Ga", 0.3326, 0.9982, 0.0531], ["Ga", 0.1659, 0.167, 0.0541], ["Ga", 0.3336, 0.5004, 0.0538], ["Ga", 0.5003, 0.8335, 0.0527], ["Ga", 0.5001, 0.3336, 0.0547], ["Ga", 0.669, 0.6678, 0.0533], ["Ga", 0.8329, 0.0001, 0.0537], ["Ga", 0.6666, 0.1655, 0.0537], ["Ga", 0.8346, 0.5005, 0.0538], ["Ga", 0.0004, 0.8352, 0.0549], ["Ga", 0.9994, 0.3319, 0.0536], ["N", 0.0, 0.5, 0.0671], ["N", 0.1667, 0.8333, 0.0671], ["N", 0.0, 0.0, 0.0671], ["N", 0.1667, 0.3333, 0.0671], ["N", 0.3333, 0.6667, 0.0671], ["N", 0.3333, 0.1667, 0.0671], ["N", 0.5, 0.5, 0.0671], ["N", 0.6667, 0.8333, 0.0671], ["N", 0.5, 0.0, 0.0671], ["N", 0.6667, 0.3333, 0.0671], ["N", 0.8333, 0.6667, 0.0671], ["N", 0.8333, 0.1667, 0.0671], ["Ga", 0.0, 0.5, 0.1076], ["Ga", 0.1667, 0.8333, 0.1076], ["Ga", 0.0, 0.0, 0.1076], ["Ga", 0.1667, 0.3333, 0.1076], ["Ga", 0.3333, 0.6667, 0.1076], ["Ga", 0.3333, 0.1667, 0.1076], ["Ga", 0.5, 0.5, 0.1076], ["Ga", 0.6667, 0.8333, 0.1076], ["Ga", 0.5, 0.0, 0.1076], ["Ga", 0.6667, 0.3333, 0.1076], ["Ga", 0.8333, 0.6667, 0.1076], ["Ga", 0.8333, 0.1667, 0.1076], ["N", 0.1667, 0.6667, 0.1209], ["N", 0.3333, 1.0, 0.1209], ["N", 0.1667, 0.1667, 0.1209], ["N", 0.3333, 0.5, 0.1209], ["N", 0.5, 0.8333, 0.1209], ["N", 0.5, 0.3333, 0.1209], ["N", 0.6667, 0.6667, 0.1209], ["N", 0.8333, 1.0, 0.1209], ["N", 0.6667, 0.1667, 0.1209], ["N", 0.8333, 0.5, 0.1209], ["N", 0.0, 0.8333, 0.1209], ["N", 1.0, 0.3333, 0.1209], ["Ga", 0.1667, 0.6667, 0.1614], ["Ga", 0.3333, 1.0, 0.1614], ["Ga", 0.1667, 0.1667, 0.1614], ["Ga", 0.3333, 0.5, 0.1614], ["Ga", 0.5, 0.8333, 0.1614], ["Ga", 0.5, 0.3333, 0.1614], ["Ga", 0.6667, 0.6667, 0.1614], ["Ga", 0.8333, 1.0, 0.1614], ["Ga", 0.6667, 0.1667, 0.1614], ["Ga", 0.8333, 0.5, 0.1614], ["Ga", 0.0, 0.8333, 0.1614], ["Ga", 1.0, 0.3333, 0.1614], ["N", 0.0, 0.5, 0.1747], ["N", 0.1667, 0.8333, 0.1747], ["N", 0.0, 0.0, 0.1747], ["N", 0.1667, 0.3333, 0.1747], ["N", 0.3333, 0.6667, 0.1747], ["N", 0.3333, 0.1667, 0.1747], ["N", 0.5, 0.5, 0.1747], ["N", 0.6667, 0.8333, 0.1747], ["N", 0.5, 0.0, 0.1747], ["N", 0.6667, 0.3333, 0.1747], ["N", 0.8333, 0.6667, 0.1747], ["N", 0.8333, 0.1667, 0.1747], ["Ga", 0.0, 0.5, 0.2152], ["Ga", 0.1667, 0.8333, 0.2152], ["Ga", 0.0, 0.0, 0.2152], ["Ga", 0.1667, 0.3333, 0.2152], ["Ga", 0.3333, 0.6667, 0.2152], ["Ga", 0.3333, 0.1667, 0.2152], ["Ga", 0.5, 0.5, 0.2152], ["Ga", 0.6667, 0.8333, 0.2152], ["Ga", 0.5, 0.0, 0.2152], ["Ga", 0.6667, 0.3333, 0.2152], ["Ga", 0.8333, 0.6667, 0.2152], ["Ga", 0.8333, 0.1667, 0.2152], ["N", 0.1667, 0.6667, 0.2285], ["N", 0.3333, 1.0, 0.2285], ["N", 0.1667, 0.1667, 0.2285], ["N", 0.3333, 0.5, 0.2285], ["N", 0.5, 0.8333, 0.2285], ["N", 0.5, 0.3333, 0.2285], ["N", 0.6667, 0.6667, 0.2285], ["N", 0.8333, 1.0, 0.2285], ["N", 0.6667, 0.1667, 0.2285], ["N", 0.8333, 0.5, 0.2285], ["N", 0.0, 0.8333, 0.2285], ["N", 1.0, 0.3333, 0.2285], ["H", 0.3333, 1.0, 0.2496], ["H", 0.1667, 0.1667, 0.2496], ["H", 0.3333, 0.5, 0.2496], ["H", 0.5, 0.8333, 0.2496], ["H", 0.6667, 0.6667, 0.2496], ["H", 0.6667, 0.1667, 0.2496], ["H", 0.8333, 0.5, 0.2496], ["H", 0.0, 0.8333, 0.2496], ["H", 1.0, 0.3333, 0.2496], ["Ga", 0.0042, 0.3434, 0.6358], ["Ga", 0.426, 0.5577, 0.7461], ["O", 0.9488, 0.4528, 0.8755], ["O", 0.669, 0.7909, 0.6185], ["O", 0.7205, 0.5101, 0.777], ["O", 0.3793, 0.3594, 0.8766], ["Ga", 0.2353, 0.4946, 0.6887], ["Al", 0.0355, 0.7206, 0.7335], ["O", 0.6252, 0.2868, 0.7544], ["Al", 0.1197, 0.5094, 0.7516], ["O", 0.6588, 0.9342, 0.7818], ["O", 0.9012, 0.5444, 0.7215], ["O", 0.1656, 0.6916, 0.7579], ["O", 0.9339, 0.611, 0.6678], ["O", 0.914, 0.032, 0.8373], ["O", 0.4782, 0.2726, 0.9198], ["O", 0.0618, 0.397, 0.6714], ["O", 0.5167, 0.9844, 0.7173], ["O", 0.5265, 0.6413, 0.857], ["O", 0.0735, 0.2362, 0.8672], ["O", 0.9687, 0.8053, 0.7103], ["O", 0.453, 0.2182, 0.8003], ["O", 0.7022, 0.2346, 0.9111], ["Al", 0.8274, 0.8015, 0.6313], ["O", 0.1559, 0.3259, 0.6197], ["O", 0.4115, 0.3299, 0.6653], ["Ga", 0.4855, 0.7806, 0.8668], ["O", 0.1476, 0.1975, 0.7987], ["Ga", 0.8108, 0.4358, 0.7556], ["Ga", 0.3639, 0.8593, 0.6334], ["O", 0.191, 0.4402, 0.9072], ["Ga", 0.892, 0.0834, 0.8741], ["O", 0.136, 0.5346, 0.7142], ["O", 0.0103, 0.7285, 0.9713], ["O", 0.2037, 0.8578, 0.7191], ["O", 0.4672, 0.4618, 0.801], ["O", 0.817, 0.3424, 0.663], ["Al", 0.5226, 0.9779, 0.6815], ["O", 0.6136, 0.8942, 0.8369], ["O", 0.5028, 0.0184, 0.9603], ["Ga", 0.7902, 0.4289, 0.8977], ["Al", 0.2835, 0.3767, 0.7919], ["O", 0.6774, 0.0016, 0.6662], ["Al", 0.8251, 0.9965, 0.9438], ["O", 0.6797, 0.8263, 0.9593], ["O", 0.7978, 0.1318, 0.9604], ["O", 0.1749, 0.3461, 0.9613], ["Ga", 0.6827, 0.1753, 0.6422], ["O", 0.2335, 0.4259, 0.8233], ["Al", 0.3241, 0.3567, 0.6361], ["O", 0.2258, 0.0257, 0.67], ["O", 0.3362, 0.5061, 0.6568], ["Ga", 0.2277, 0.5871, 0.8263], ["O", 0.4144, 0.9815, 0.7635], ["Ga", 0.777, 0.9197, 0.8125], ["O", 0.3296, 0.2088, 0.966], ["Al", 0.2104, 0.304, 0.891], ["O", 0.3731, 0.832, 0.6692], ["Ga", 0.542, 0.5374, 0.8846], ["O", 0.9916, 0.9528, 0.6193], ["Al", 0.4842, 0.6565, 0.6362], ["O", 0.3731, 0.4858, 0.7101], ["Ga", 0.5178, 0.1248, 0.7371], ["O", 0.5167, 0.9099, 0.8922], ["Ga", 0.8381, 0.4916, 0.6376], ["O", 0.8425, 0.1883, 0.6207], ["O", 0.5647, 0.7057, 0.6691], ["O", 0.8432, 0.5541, 0.9248], ["O", 0.7807, 0.1628, 0.8649], ["O", 0.4147, 0.1767, 0.7138], ["Al", 0.5416, 0.3733, 0.7792], ["O", 0.4037, 0.6951, 0.8078], ["Ga", 0.654, 0.1712, 0.947], ["Al", 0.4043, 0.1767, 0.6772], ["O", 0.3599, 0.6341, 0.9594], ["O", 0.2967, 0.1818, 0.6193], ["O", 0.4351, 0.7372, 0.7405], ["Ga", 0.0926, 0.7347, 0.7918], ["Ga", 0.5122, 0.8912, 0.8059], ["O", 0.4949, 0.1508, 0.8668], ["Al", 0.4812, 0.28, 0.8852], ["O", 0.5261, 0.5056, 0.9626], ["O", 0.248, 0.4716, 0.7649], ["Ga", 0.6144, 0.0912, 0.8838], ["O", 0.1483, 0.6303, 0.9203], ["Al", 0.5293, 0.6594, 0.9466], ["O", 0.7173, 0.3294, 0.8314], ["Al", 0.4975, 0.3351, 0.9517], ["Ga", 0.5072, 0.5174, 0.6831], ["Ga", 0.3403, 0.8346, 0.7373], ["O", 0.7311, 0.8981, 0.7155], ["O", 0.8284, 0.6498, 0.6185], ["O", 0.8395, 0.01, 0.9084], ["Ga", 0.5469, 0.1853, 0.8291], ["O", 0.6746, 0.5452, 0.6918], ["Ga", 0.6331, 0.8478, 0.7466], ["Al", 0.3398, 0.0382, 0.7898], ["O", 0.0417, 0.4906, 0.9629], ["Al", 0.8431, 0.6806, 0.6877], ["O", 0.4006, 0.3624, 0.7562], ["O", 0.9592, 0.7251, 0.7664], ["O", 0.208, 0.8687, 0.6189], ["Al", 0.8589, 0.3261, 0.8456], ["O", 0.1656, 0.9187, 0.8031], ["O", 0.9892, 0.0333, 0.9622], ["O", 0.4696, 0.5015, 0.6176], ["Al", 0.1323, 0.9589, 0.7031], ["O", 0.6455, 0.4449, 0.8797], ["O", 0.5346, 0.6394, 0.9121], ["Ga", 0.288, 0.2062, 0.7352], ["O", 0.6421, 0.3193, 0.9648], ["O", 0.6839, 0.3346, 0.6197], ["O", 0.1386, 0.1128, 0.7138], ["Al", 0.71, 0.8702, 0.6807], ["Al", 0.1347, 0.5478, 0.8881], ["O", 0.2726, 0.6476, 0.8637], ["O", 0.8359, 0.8209, 0.6669], ["O", 0.2391, 0.0754, 0.7632], ["Ga", 0.0044, 0.6149, 0.9422], ["Ga", 0.9545, 0.4731, 0.6897], ["O", 0.9563, 0.3119, 0.8203], ["O", 0.8942, 0.9169, 0.7819], ["Ga", 0.7804, 0.7042, 0.7768], ["O", 0.3747, 0.7078, 0.6175], ["O", 0.95, 0.4025, 0.7616], ["O", 0.1708, 0.166, 0.9124], ["Ga", 0.1643, 0.1798, 0.9481], ["O", 0.7131, 0.7257, 0.8115], ["O", 0.6196, 0.6734, 0.7554], ["O", 0.5271, 0.1298, 0.6669], ["Ga", 0.0606, 0.2368, 0.8283], ["Ga", 0.17, 0.0039, 0.6339], ["O", 0.5218, 0.0168, 0.618], ["O", 0.44, 0.999, 0.8164], ["Ga", 0.0816, 0.016, 0.7853], ["Al", 0.19, 0.503, 0.9425], ["O", 0.9943, 0.4929, 0.6186], ["Ga", 0.5259, 0.6255, 0.8191], ["O", 0.0907, 0.6206, 0.8172]]}, "structure_after_r2scan": {"lattice_angstrom": [[9.567, 5.524, 0.0], [-9.567, 5.524, 0.0], [0.0, 0.0, 48.267]], "sites_fractional": [["Ga", 0.0001, 0.5002, 0.5809], ["Ga", 0.1703, 0.8363, 0.5807], ["Ga", 0.9989, 0.997, 0.581], ["Ga", 0.1643, 0.3317, 0.581], ["Ga", 0.3367, 0.6693, 0.5803], ["Ga", 0.3324, 0.17, 0.5817], ["Ga", 0.5002, 0.5015, 0.5807], ["Ga", 0.6645, 0.8301, 0.5814], ["Ga", 0.5059, 0.0055, 0.5806], ["Ga", 0.6678, 0.3328, 0.5822], ["Ga", 0.8319, 0.6609, 0.5802], ["Ga", 0.8332, 0.1687, 0.5828], ["N", 0.1684, 0.6685, 0.5685], ["N", 0.3363, 0.0051, 0.568], ["N", 0.1633, 0.1645, 0.5678], ["N", 0.3309, 0.4996, 0.5676], ["N", 0.5034, 0.8364, 0.5672], ["N", 0.5004, 0.3338, 0.5688], ["N", 0.6671, 0.665, 0.5672], ["N", 0.8328, 0.0001, 0.5694], ["N", 0.6707, 0.1698, 0.5677], ["N", 0.8335, 0.4979, 0.5674], ["N", 0.0007, 0.8308, 0.5679], ["N", 0.9996, 0.3329, 0.568], ["Ga", 0.1668, 0.6669, 0.5277], ["Ga", 0.3341, 0.0012, 0.5276], ["Ga", 0.1662, 0.1664, 0.5275], ["Ga", 0.3328, 0.4998, 0.5274], ["Ga", 0.501, 0.8341, 0.5273], ["Ga", 0.5003, 0.3333, 0.528], ["Ga", 0.6666, 0.6664, 0.5272], ["Ga", 0.8331, 0.0004, 0.5282], ["Ga", 0.6677, 0.1674, 0.5276], ["Ga", 0.833, 0.4994, 0.5274], ["Ga", 0.0001, 0.8329, 0.5275], ["Ga", 0.9998, 0.3329, 0.5278], ["N", 0.0, 0.5, 0.5142], ["N", 0.1667, 0.8333, 0.5142], ["N", 0.0, 0.0, 0.5142], ["N", 0.1667, 0.3333, 0.5142], ["N", 0.3333, 0.6667, 0.5142], ["N", 0.3333, 0.1667, 0.5142], ["N", 0.5, 0.5, 0.5142], ["N", 0.6667, 0.8333, 0.5142], ["N", 0.5, 0.0, 0.5142], ["N", 0.6667, 0.3333, 0.5142], ["N", 0.8333, 0.6667, 0.5142], ["N", 0.8333, 0.1667, 0.5142], ["Ga", 0.0, 0.5, 0.4737], ["Ga", 0.1667, 0.8333, 0.4737], ["Ga", 0.0, 0.0, 0.4737], ["Ga", 0.1667, 0.3333, 0.4737], ["Ga", 0.3333, 0.6667, 0.4737], ["Ga", 0.3333, 0.1667, 0.4737], ["Ga", 0.5, 0.5, 0.4737], ["Ga", 0.6667, 0.8333, 0.4737], ["Ga", 0.5, 0.0, 0.4737], ["Ga", 0.6667, 0.3333, 0.4737], ["Ga", 0.8333, 0.6667, 0.4737], ["Ga", 0.8333, 0.1667, 0.4737], ["N", 0.1667, 0.6667, 0.4604], ["N", 0.3333, 1.0, 0.4604], ["N", 0.1667, 0.1667, 0.4604], ["N", 0.3333, 0.5, 0.4604], ["N", 0.5, 0.8333, 0.4604], ["N", 0.5, 0.3333, 0.4604], ["N", 0.6667, 0.6667, 0.4604], ["N", 0.8333, 1.0, 0.4604], ["N", 0.6667, 0.1667, 0.4604], ["N", 0.8333, 0.5, 0.4604], ["N", 0.0, 0.8333, 0.4604], ["N", 1.0, 0.3333, 0.4604], ["Ga", 0.1667, 0.6667, 0.4199], ["Ga", 0.3333, 1.0, 0.4199], ["Ga", 0.1667, 0.1667, 0.4199], ["Ga", 0.3333, 0.5, 0.4199], ["Ga", 0.5, 0.8333, 0.4199], ["Ga", 0.5, 0.3333, 0.4199], ["Ga", 0.6667, 0.6667, 0.4199], ["Ga", 0.8333, 1.0, 0.4199], ["Ga", 0.6667, 0.1667, 0.4199], ["Ga", 0.8333, 0.5, 0.4199], ["Ga", 0.0, 0.8333, 0.4199], ["Ga", 1.0, 0.3333, 0.4199], ["N", 0.0, 0.5, 0.4066], ["N", 0.1667, 0.8333, 0.4066], ["N", 0.0, 0.0, 0.4066], ["N", 0.1667, 0.3333, 0.4066], ["N", 0.3333, 0.6667, 0.4066], ["N", 0.3333, 0.1667, 0.4066], ["N", 0.5, 0.5, 0.4066], ["N", 0.6667, 0.8333, 0.4066], ["N", 0.5, 0.0, 0.4066], ["N", 0.6667, 0.3333, 0.4066], ["N", 0.8333, 0.6667, 0.4066], ["N", 0.8333, 0.1667, 0.4066], ["Ga", 0.0, 0.5, 0.3661], ["Ga", 0.1667, 0.8333, 0.3661], ["Ga", 0.0, 0.0, 0.3661], ["Ga", 0.1667, 0.3333, 0.3661], ["Ga", 0.3333, 0.6667, 0.3661], ["Ga", 0.3333, 0.1667, 0.3661], ["Ga", 0.5, 0.5, 0.3661], ["Ga", 0.6667, 0.8333, 0.3661], ["Ga", 0.5, 0.0, 0.3661], ["Ga", 0.6667, 0.3333, 0.3661], ["Ga", 0.8333, 0.6667, 0.3661], ["Ga", 0.8333, 0.1667, 0.3661], ["N", 0.1667, 0.6667, 0.3528], ["N", 0.3333, 1.0, 0.3528], ["N", 0.1667, 0.1667, 0.3528], ["N", 0.3333, 0.5, 0.3528], ["N", 0.5, 0.8333, 0.3528], ["N", 0.5, 0.3333, 0.3528], ["N", 0.6667, 0.6667, 0.3528], ["N", 0.8333, 1.0, 0.3528], ["N", 0.6667, 0.1667, 0.3528], ["N", 0.8333, 0.5, 0.3528], ["N", 0.0, 0.8333, 0.3528], ["N", 1.0, 0.3333, 0.3528], ["H", 0.3333, 1.0, 0.3317], ["H", 0.1667, 0.1667, 0.3317], ["H", 0.3333, 0.5, 0.3317], ["H", 0.5, 0.8333, 0.3317], ["H", 0.6667, 0.6667, 0.3317], ["H", 0.6667, 0.1667, 0.3317], ["H", 0.8333, 0.5, 0.3317], ["H", 0.0, 0.8333, 0.3317], ["H", 1.0, 0.3333, 0.3317], ["Ga", 0.0045, 0.4963, 0.0001], ["Ga", 0.1505, 0.8235, 0.0001], ["Ga", 0.9956, 0.0046, 0.0009], ["Ga", 0.1679, 0.3365, 1.0], ["Ga", 0.3371, 0.665, 0.9982], ["Ga", 0.3283, 0.165, 0.0027], ["Ga", 0.5033, 0.4998, 0.0015], ["Ga", 0.6685, 0.8333, 0.9992], ["Ga", 0.4967, 0.9992, 0.9977], ["Ga", 0.6659, 0.3324, 0.0026], ["Ga", 0.8536, 0.6748, 0.9996], ["Ga", 0.8281, 0.1633, 0.999], ["N", 0.1713, 0.6668, 0.0126], ["N", 0.3249, 0.9928, 0.0119], ["N", 0.1622, 0.1683, 0.0142], ["N", 0.3362, 0.5009, 0.0136], ["N", 0.5005, 0.8323, 0.0118], ["N", 0.499, 0.3326, 0.015], ["N", 0.6764, 0.6684, 0.0119], ["N", 0.828, 0.9992, 0.0135], ["N", 0.6644, 0.1644, 0.0137], ["N", 0.8381, 0.5011, 0.0126], ["N", 0.0001, 0.8445, 0.0156], ["N", 0.9966, 0.3274, 0.0133], ["Ga", 0.1683, 0.667, 0.0533], ["Ga", 0.3323, 0.9982, 0.0531], ["Ga", 0.1654, 0.167, 0.0541], ["Ga", 0.3333, 0.5002, 0.0538], ["Ga", 0.4999, 0.8332, 0.0528], ["Ga", 0.4999, 0.3336, 0.0547], ["Ga", 0.669, 0.6678, 0.0531], ["Ga", 0.8325, 0.0, 0.0537], ["Ga", 0.6666, 0.1655, 0.0537], ["Ga", 0.8344, 0.5006, 0.0536], ["Ga", 0.0001, 0.8352, 0.0549], ["Ga", 0.9991, 0.3318, 0.0535], ["N", 0.0, 0.5, 0.0671], ["N", 0.1667, 0.8333, 0.0671], ["N", 0.0, 0.0, 0.0671], ["N", 0.1667, 0.3333, 0.0671], ["N", 0.3333, 0.6667, 0.0671], ["N", 0.3333, 0.1667, 0.0671], ["N", 0.5, 0.5, 0.0671], ["N", 0.6667, 0.8333, 0.0671], ["N", 0.5, 0.0, 0.0671], ["N", 0.6667, 0.3333, 0.0671], ["N", 0.8333, 0.6667, 0.0671], ["N", 0.8333, 0.1667, 0.0671], ["Ga", 0.0, 0.5, 0.1076], ["Ga", 0.1667, 0.8333, 0.1076], ["Ga", 0.0, 0.0, 0.1076], ["Ga", 0.1667, 0.3333, 0.1076], ["Ga", 0.3333, 0.6667, 0.1076], ["Ga", 0.3333, 0.1667, 0.1076], ["Ga", 0.5, 0.5, 0.1076], ["Ga", 0.6667, 0.8333, 0.1076], ["Ga", 0.5, 0.0, 0.1076], ["Ga", 0.6667, 0.3333, 0.1076], ["Ga", 0.8333, 0.6667, 0.1076], ["Ga", 0.8333, 0.1667, 0.1076], ["N", 0.1667, 0.6667, 0.1209], ["N", 0.3333, 1.0, 0.1209], ["N", 0.1667, 0.1667, 0.1209], ["N", 0.3333, 0.5, 0.1209], ["N", 0.5, 0.8333, 0.1209], ["N", 0.5, 0.3333, 0.1209], ["N", 0.6667, 0.6667, 0.1209], ["N", 0.8333, 1.0, 0.1209], ["N", 0.6667, 0.1667, 0.1209], ["N", 0.8333, 0.5, 0.1209], ["N", 0.0, 0.8333, 0.1209], ["N", 1.0, 0.3333, 0.1209], ["Ga", 0.1667, 0.6667, 0.1614], ["Ga", 0.3333, 1.0, 0.1614], ["Ga", 0.1667, 0.1667, 0.1614], ["Ga", 0.3333, 0.5, 0.1614], ["Ga", 0.5, 0.8333, 0.1614], ["Ga", 0.5, 0.3333, 0.1614], ["Ga", 0.6667, 0.6667, 0.1614], ["Ga", 0.8333, 1.0, 0.1614], ["Ga", 0.6667, 0.1667, 0.1614], ["Ga", 0.8333, 0.5, 0.1614], ["Ga", 0.0, 0.8333, 0.1614], ["Ga", 1.0, 0.3333, 0.1614], ["N", 0.0, 0.5, 0.1747], ["N", 0.1667, 0.8333, 0.1747], ["N", 0.0, 0.0, 0.1747], ["N", 0.1667, 0.3333, 0.1747], ["N", 0.3333, 0.6667, 0.1747], ["N", 0.3333, 0.1667, 0.1747], ["N", 0.5, 0.5, 0.1747], ["N", 0.6667, 0.8333, 0.1747], ["N", 0.5, 0.0, 0.1747], ["N", 0.6667, 0.3333, 0.1747], ["N", 0.8333, 0.6667, 0.1747], ["N", 0.8333, 0.1667, 0.1747], ["Ga", 0.0, 0.5, 0.2152], ["Ga", 0.1667, 0.8333, 0.2152], ["Ga", 0.0, 0.0, 0.2152], ["Ga", 0.1667, 0.3333, 0.2152], ["Ga", 0.3333, 0.6667, 0.2152], ["Ga", 0.3333, 0.1667, 0.2152], ["Ga", 0.5, 0.5, 0.2152], ["Ga", 0.6667, 0.8333, 0.2152], ["Ga", 0.5, 0.0, 0.2152], ["Ga", 0.6667, 0.3333, 0.2152], ["Ga", 0.8333, 0.6667, 0.2152], ["Ga", 0.8333, 0.1667, 0.2152], ["N", 0.1667, 0.6667, 0.2285], ["N", 0.3333, 1.0, 0.2285], ["N", 0.1667, 0.1667, 0.2285], ["N", 0.3333, 0.5, 0.2285], ["N", 0.5, 0.8333, 0.2285], ["N", 0.5, 0.3333, 0.2285], ["N", 0.6667, 0.6667, 0.2285], ["N", 0.8333, 1.0, 0.2285], ["N", 0.6667, 0.1667, 0.2285], ["N", 0.8333, 0.5, 0.2285], ["N", 0.0, 0.8333, 0.2285], ["N", 1.0, 0.3333, 0.2285], ["H", 0.3333, 1.0, 0.2496], ["H", 0.1667, 0.1667, 0.2496], ["H", 0.3333, 0.5, 0.2496], ["H", 0.5, 0.8333, 0.2496], ["H", 0.6667, 0.6667, 0.2496], ["H", 0.6667, 0.1667, 0.2496], ["H", 0.8333, 0.5, 0.2496], ["H", 0.0, 0.8333, 0.2496], ["H", 1.0, 0.3333, 0.2496], ["Ga", 0.0034, 0.3424, 0.6361], ["Ga", 0.4165, 0.5573, 0.7467], ["O", 0.94, 0.4521, 0.8764], ["O", 0.666, 0.7897, 0.6188], ["O", 0.7115, 0.5099, 0.7776], ["O", 0.3708, 0.3574, 0.8777], ["Ga", 0.2284, 0.4922, 0.689], ["Al", 0.0273, 0.7212, 0.7342], ["O", 0.6159, 0.2857, 0.7553], ["Al", 0.1105, 0.5089, 0.7521], ["O", 0.648, 0.9328, 0.782], ["O", 0.8937, 0.5449, 0.7219], ["O", 0.1564, 0.6908, 0.7583], ["O", 0.9318, 0.6125, 0.6684], ["O", 0.9028, 0.0322, 0.8372], ["O", 0.4665, 0.2618, 0.9204], ["O", 0.0558, 0.3945, 0.6717], ["O", 0.5096, 0.9849, 0.7179], ["O", 0.5146, 0.639, 0.8571], ["O", 0.0639, 0.2336, 0.8675], ["O", 0.961, 0.8057, 0.7109], ["O", 0.4436, 0.2177, 0.8007], ["O", 0.694, 0.2312, 0.9113], ["Al", 0.8245, 0.8016, 0.6318], ["O", 0.1538, 0.325, 0.6199], ["O", 0.4054, 0.3288, 0.6661], ["Ga", 0.4731, 0.779, 0.8665], ["O", 0.1373, 0.1961, 0.7988], ["Ga", 0.8008, 0.4357, 0.7559], ["Ga", 0.3619, 0.8597, 0.6339], ["O", 0.1826, 0.4383, 0.9075], ["Ga", 0.8816, 0.0821, 0.8741], ["O", 0.1282, 0.5321, 0.7145], ["O", 0.0088, 0.7305, 0.9712], ["O", 0.1956, 0.8581, 0.7196], ["O", 0.4582, 0.4604, 0.8017], ["O", 0.8088, 0.343, 0.6644], ["Al", 0.5174, 0.978, 0.6821], ["O", 0.6022, 0.8937, 0.8372], ["O", 0.4968, 0.0122, 0.9607], ["Ga", 0.7818, 0.4265, 0.8986], ["Al", 0.2748, 0.3746, 0.7921], ["O", 0.6724, 0.0018, 0.6668], ["Al", 0.819, 0.9947, 0.9438], ["O", 0.675, 0.8241, 0.9597], ["O", 0.7909, 0.1287, 0.9607], ["O", 0.1688, 0.3456, 0.9615], ["Ga", 0.6791, 0.1769, 0.6431], ["O", 0.2262, 0.4239, 0.8237], ["Al", 0.3213, 0.3568, 0.6367], ["O", 0.2197, 0.0253, 0.6706], ["O", 0.3305, 0.5054, 0.6571], ["Ga", 0.2163, 0.5829, 0.8263], ["O", 0.4052, 0.9801, 0.7641], ["Ga", 0.7667, 0.919, 0.8124], ["O", 0.3225, 0.2078, 0.9664], ["Al", 0.2007, 0.3018, 0.8911], ["O", 0.368, 0.8319, 0.6698], ["Ga", 0.5332, 0.5366, 0.8844], ["O", 0.9891, 0.9526, 0.6197], ["Al", 0.4796, 0.6551, 0.6367], ["O", 0.3663, 0.4853, 0.7105], ["Ga", 0.5095, 0.124, 0.7378], ["O", 0.5061, 0.9072, 0.8924], ["Ga", 0.836, 0.4919, 0.6383], ["O", 0.8397, 0.1893, 0.6214], ["O", 0.5597, 0.705, 0.6695], ["O", 0.8336, 0.5465, 0.9268], ["O", 0.771, 0.1619, 0.865], ["O", 0.4076, 0.1769, 0.7145], ["Al", 0.5326, 0.3732, 0.7798], ["O", 0.3928, 0.6938, 0.8081], ["Ga", 0.645, 0.166, 0.9467], ["Al", 0.3978, 0.1756, 0.678], ["O", 0.3553, 0.6328, 0.9597], ["O", 0.2949, 0.1819, 0.6197], ["O", 0.426, 0.7363, 0.7409], ["Ga", 0.0838, 0.7346, 0.7922], ["Ga", 0.5011, 0.8898, 0.806], ["O", 0.4847, 0.1491, 0.8672], ["Al", 0.4725, 0.2778, 0.8859], ["O", 0.5206, 0.503, 0.9627], ["O", 0.2385, 0.471, 0.7654], ["Ga", 0.6037, 0.0883, 0.8837], ["O", 0.1441, 0.6312, 0.9203], ["Al", 0.524, 0.6578, 0.9468], ["O", 0.7071, 0.3308, 0.8328], ["Al", 0.4906, 0.3317, 0.9517], ["Ga", 0.5018, 0.5169, 0.6839], ["Ga", 0.3318, 0.8339, 0.7378], ["O", 0.7228, 0.8953, 0.7159], ["O", 0.8265, 0.6504, 0.619], ["O", 0.8311, 0.0083, 0.9085], ["Ga", 0.5379, 0.1847, 0.8294], ["O", 0.6698, 0.5453, 0.6923], ["Ga", 0.6241, 0.8471, 0.7469], ["Al", 0.3303, 0.0374, 0.7903], ["O", 0.0388, 0.4929, 0.963], ["Al", 0.8384, 0.6798, 0.6882], ["O", 0.39, 0.361, 0.757], ["O", 0.9506, 0.7258, 0.7669], ["O", 0.2062, 0.8696, 0.6192], ["Al", 0.8497, 0.3272, 0.8463], ["O", 0.1562, 0.9185, 0.8037], ["O", 0.9832, 0.032, 0.9624], ["O", 0.4663, 0.5012, 0.618], ["Al", 0.1244, 0.9591, 0.7037], ["O", 0.6364, 0.4432, 0.8815], ["O", 0.5268, 0.6364, 0.9124], ["Ga", 0.2792, 0.2052, 0.7357], ["O", 0.6329, 0.3132, 0.9651], ["O", 0.6827, 0.3353, 0.62], ["O", 0.1314, 0.1139, 0.7137], ["Al", 0.7047, 0.8695, 0.6811], ["Al", 0.1267, 0.5464, 0.8882], ["O", 0.263, 0.6454, 0.8639], ["O", 0.831, 0.8205, 0.6673], ["O", 0.2295, 0.0737, 0.7635], ["Ga", 0.0011, 0.617, 0.942], ["Ga", 0.9495, 0.4729, 0.6905], ["O", 0.952, 0.319, 0.8214], ["O", 0.8843, 0.9161, 0.7821], ["Ga", 0.7709, 0.7036, 0.7774], ["O", 0.3719, 0.7078, 0.6179], ["O", 0.9406, 0.4034, 0.7621], ["O", 0.1616, 0.1639, 0.9125], ["Ga", 0.1579, 0.1794, 0.9481], ["O", 0.7031, 0.7252, 0.8121], ["O", 0.6095, 0.6722, 0.7561], ["O", 0.5208, 0.1291, 0.6674], ["Ga", 0.0512, 0.2369, 0.8285], ["Ga", 0.1679, 0.0042, 0.6343], ["O", 0.5193, 0.0168, 0.6184], ["O", 0.4301, 0.9983, 0.817], ["Ga", 0.0717, 0.0147, 0.7856], ["Al", 0.1851, 0.5036, 0.9424], ["O", 0.9908, 0.4909, 0.6191], ["Ga", 0.5156, 0.6248, 0.8192], ["O", 0.0831, 0.6227, 0.8179]]}, "definitions": "The barrier for holes is the channel's valence edge less the insulator's, and that for electrons is the insulator's conduction edge less the channel's. By our own rule, the glass's valence edge passes over one filled level for every 20 anions, which in oxides usually puts it 0.2 to 0.7 eV under the highest, and with nitrogen can put it further. Its conduction edge passes over up to as many empty levels that are spread over fewer than ten atoms.", "run_times": ["r²SCAN and HSE06 on the channel's crystal (4 atoms): 11 s on 16 vCPUs (Intel Xeon).", "melt, quench and vibrations of the glass with PET-MAD, 6 runs (125 atoms): 1,431 to 3,516 s each on 4 vCPUs (AMD EPYC, Intel Xeon).", "r²SCAN relaxation of the glass in the DFT code, 6 runs (125 atoms): 185 to 654 s each on 16 vCPUs (AMD EPYC, Intel Xeon).", "levels of the glass in the DFT code, once with HSE06 and twice with dielectric-dependent PBE0, 6 runs (125 atoms): 289 to 630 s each on 16 vCPUs (AMD EPYC, Intel Xeon).", "melt and quench of the insulator on the channel with PET-MAD, 10 runs (307 atoms): 743 to 2,523 s each on 16 vCPUs (AMD EPYC, Intel Xeon).", "r²SCAN relaxation of the stack in the DFT code, 10 runs (397 atoms): 287 to 835 s each on 16 vCPUs (AMD EPYC, Intel Xeon)."]}